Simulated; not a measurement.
{"formula": "K2RhO2F", "space_group": "P-3m1", "property": "spin–orbit splittings at the band edges", "method": {"name": "r²SCAN with spin–orbit coupling", "program": "dft", "known_error": "In our tests on 11 semiconductors with no atom heavier than tellurium, r²SCAN's split-off energies were typically 5% under the measured ones (in Carrier and Wei, arXiv:cond-mat/0403409), while its gaps are usually too narrow, and its spin splittings have had only one test against measurement (Sakano et al., arXiv:1205.3005)."}, "notes": ["The bands, and so the gap, were made self-consistent with spin–orbit coupling, with no atom moved.", "The crystal has an inversion, which with time reversal keeps every level twofold, so no band's spins are split.", "Coordinates of k are in the reciprocal axes of the conventional cell.", "The remaining notes are on the crystal's structure and ground state.", "In our tests on compounds of Rh, Ir, Pd, Pt or Au with oxygen or a halogen, the gap in r²SCAN was typically 30 to 50% narrower than HSE06's, which may itself be too wide."], "structure": {"cell": {"a": 3.262, "c": 9.041}, "sites": [["K", "2d", "1/3", "2/3", 0.3096], ["Rh", "1a", 0, 0, 0], ["O", "2d", "1/3", "2/3", 0.8968], ["F", "1b", 0, 0, 0.5]], "relaxed_in": "r²SCAN", "starting_structure": "a calculated one from the Open Quantum Materials Database"}, "values": {"r²SCAN_gap_without_the_coupling_eV": 1.73, "r²SCAN_gap_with_the_coupling_eV": 1.72, "valence_top_at": "near k = (0.06, 0.02, 0.31)", "conduction_bottom_at": "near k = (0, 0.38, 0.38)", "valence_spin_splitting_meV": 0, "valence_spin_splitting_coefficient_α_eV_Å": 0, "conduction_spin_splitting_meV": 0, "conduction_spin_splitting_coefficient_α_eV_Å": 0}, "ground_state": {"method": "r²SCAN", "program": "dft", "energy_above_hull_meV_per_atom": 51, "magnetic_order": "none"}, "notes_on_the_results": {"notes": ["Without the coupling, neither edge is a threefold level that lies clear of the other bands, so no split-off energy is given."]}, "run_times": {"this_property": ["r²SCAN+SOC single point with band energies (6 atoms, 144 k-points, with a search for the band edges over many further k-points): 4 s on 16 vCPUs (AMD EPYC)."]}}